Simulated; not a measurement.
{"formula": "HgCd2S3", "space_group": "Cmc2_1", "property": "second-order optical susceptibility", "method": {"name": "r²SCAN perturbation theory to third order, for the electrons at low frequency with the ions held, on the structure from r²SCAN+rVV10", "program": "The DFT code, with our own scripts for the figures over directions", "known_error": "In our tests on CdTe, ZnGeP₂, GaAs and ZnO, whose gaps in r²SCAN are under 1.5 eV, the largest entries were 1.2, 1.2, 1.35 and 3.2 times those measured with infrared light (ZnO's by Zu et al., arXiv:2304.14532), and a smaller entry was far rougher."}, "notes": ["The response has local fields but no excitons, and keeps r²SCAN's own gap, which is about 1.0 eV on its k-mesh, though a mesh can miss the band edges.", "d is half of χ⁽²⁾, in Voigt's notation with x, y and z along a, b and c. Symmetry, and Kleinman's at low frequency, gives the entries that aren't listed, and all change sign in the inverted crystal.", "A powder's d is Kurtz and Perry's root mean square over orientations, which ignores phase matching. The largest d is a size, without its sign.", "Miller's ratio is the powder's d over the cube of the mean linear susceptibility.", "The tests that give the known error had no compound of Hg.", "The values leave out spin–orbit coupling.", "The remaining notes are on the crystal's structure and ground state.", "Without spin–orbit coupling, a narrow gap in r²SCAN+rVV10 of a compound of Sb, Te, Hg or Tl can be too wide as well as too narrow."], "structure": {"cell": {"a": 12.447, "b": 7.189, "c": 6.767}, "sites": [["Hg", "4a", 0, 0.1678, 0], ["Cd", "8b", 0.1669, 0.3331, 0.4997], ["S", "4a", 0, 0.1683, 0.6216], ["S", "8b", 0.1679, 0.3351, 0.125]], "relaxed_in": "r²SCAN+rVV10", "starting_structure": "a calculated one from the Alexandria database"}, "values": {"powder_d_pm_per_V": 15.2, "largest_d_with_pump_and_harmonic_polarised_alike_pm_per_V": 26.7, "light_polarised_for_that_d": "along c", "d_pm_per_V": {"d33": -26.7, "d32": 14.7, "d31": 13.9}, "refractive_indices_for_light_polarised": {"along a": 2.506, "along b": 2.511, "along c": 2.528}, "miller_ratio_pm_per_V": 0.101}, "ground_state": {"method": "r²SCAN+rVV10", "program": "dft", "energy_above_hull_meV_per_atom": 17, "magnetic_order": "none"}, "run_times": {"this_property": ["r²SCAN DFPT Raman tensors and χ⁽²⁾ with their ground state (12 atoms, 4×4×4 k-mesh, 8×8×8 k-mesh for the density and further k-points of its own for the field's response): 19 min on 16 vCPUs (AMD EPYC)."]}}